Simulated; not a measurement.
{"formula": "Ni5Cu7", "space_group": "Cmmm", "property": "plasma frequency and Fermi velocity", "method": {"name": "r²SCAN", "program": "The DFT code and BoltzTraP2 26.3.1", "known_error": "In our tests on 28 metals, its plasma frequencies missed the measured ones by 13% in the median and were mostly too high, most of all in the magnets Fe and FeSn, at 1.7 and 2.6 times the measured."}, "notes": ["BoltzTraP2 interpolated the bands from 13337 irreducible k-points. The sums over the Fermi surface are at 300 K, without spin–orbit coupling. The plasma frequency is Drude's, unscreened. All electrons are taken to have one mean free path λ, which isn't calculated. Correlations that make electrons heavier are left out.", "These are the figures of the magnetic order that is given, and can change much with that order.", "The remaining notes are on the crystal's structure and ground state.", "r²SCAN can give a metal moments that are too large, or that the real one lacks, and can choose the wrong order."], "caution": "The crystal's structure or ground state is in some doubt; see the notes after the results.", "structure": {"cell": {"a": 5.001, "b": 14.974, "c": 3.521}, "sites": [["Ni", "2a", 0, 0, 0], ["Ni", "4f", 0.25, 0.25, 0.5], ["Ni", "4i", 0, 0.1681, 0], ["Cu", "2b", 0.5, 0, 0], ["Cu", "4i", 0, 0.3326, 0], ["Cu", "8q", 0.2473, 0.0838, 0.5]], "relaxed_in": "r²SCAN", "starting_structure": "a calculated one from the Alexandria database"}, "values": {"plasma_frequency_eV": 5.44, "rms_fermi_velocity_1e5_m_per_s": 4.28, "resistivity_times_mean_free_path_1e-16_ohm_m2": 9.71, "lowest_plasma_frequency_eV": 5.33, "highest_plasma_frequency_eV": 5.59, "resistivity_times_mean_free_path_along_best_axis_1e-16_ohm_m2": 9.15, "resistivity_times_mean_free_path_along_worst_axis_1e-16_ohm_m2": 10.0, "spin_polarisation_of_current_percent": 71}, "ground_state": {"method": "r²SCAN", "program": "dft", "energy_above_hull_meV_per_atom": 40, "magnetic_order": "ferromagnetic", "kind_of_order_is_decided_in_this_method": false}, "notes_on_the_results": {"notes": ["The plasma frequency is 5.59 eV along a, 5.39 along c and 5.33 along b, with a root mean square of 5.44.", "The resistivity times λ is 9.15 × 10⁻¹⁶ Ω m² along a, 10.0 along b and 10.0 along c, with a harmonic mean of 9.71.", "The mean plasma frequency is 5.03 eV for the majority spin and 2.07 eV for the minority spin, which add in squares. In these sums the two spins have 0.17 and 0.51 states per eV and atom, with root-mean-square velocities of 7.84 and 1.89 × 10⁵ m/s. With one relaxation time, the current's spin polarisation is 71%, in favour of the majority spin.", "The remaining notes are on the crystal's structure and ground state.", "The magnetic order is undecided, since the lowest states are too close to rank with confidence."]}, "run_times": {"this_property": ["r²SCAN single point with band energies, 73 runs (12 atoms, 640 k-points, spin-polarised): from 21 s (bands at 222 k-points) to 2.3 min (bands at 317 k-points) on 16 vCPUs, summing to 73 min.", "BoltzTraP2, band interpolation and Boltzmann transport, 4 runs (12 atoms): from 30 s (18 bands, 665 irreducible k-points) to 44 s (18 bands, 1,782 irreducible k-points) on 4 vCPUs (AMD EPYC), summing to 2.4 min.", "BoltzTraP2, band interpolation and Boltzmann transport, 2 runs (12 atoms): 1.8 min (18 bands, 4,716 irreducible k-points) and 16 min (21 bands, 13,337 irreducible k-points) on 32 vCPUs.", "Together these used 29 vCPU-hours."]}}